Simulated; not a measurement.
{"material": "amorphous Ta₇₄Mg₁₉Al₇ oxide", "nominal_atomic_percent": {"Al": 2.23, "Mg": 6.04, "O": 68.2, "Ta": 23.53}, "how_its_cells_were_made": "The learned potential PET-MAD-S 1.6 cooled 6 melts of about 101 atoms (starting temperature 3800 to 4300 K) at 84 to 94 K/ps, with its pressure corrected to DFT's, to 45% of their starting temperature, and then to 300 K in a few ps. VASP, in r²SCAN+rVV10 without spin, then relaxed each glass's atoms and volume at 0 K. Springs kept the hot anions from pairing. So fast a quench leaves more disorder than a real glass has, and the composition may really crystallise or unmix.", "cell": "Number 5 of 6. One cell's values scatter about the glass's.", "atoms_in_the_cell": {"Al": 2, "Mg": 6, "O": 69, "Ta": 24}, "structure": {"method": "A learned potential's quench, last relaxed in r²SCAN+rVV10 by our DFT code.", "cubic_cell_side_angstrom": 10.766, "positions_angstrom": {"Al": [[0.75, 4.37, 8.53], [1.5, 3.66, 0.6]], "Mg": [[4.0, 2.12, 6.51], [7.54, 5.49, 8.23], [10.61, 0.9, 0.91], [7.89, 8.78, 7.2], [10.48, 9.54, 9.7], [2.84, 4.91, 2.74]], "O": [[5.39, 9.27, 0.09], [1.15, 9.86, 5.53], [2.07, 6.82, 2.47], [8.03, 4.41, 2.96], [4.11, 6.28, 10.03], [6.12, 5.15, 4.49], [9.99, 5.67, 8.46], [5.74, 0.1, 4.11], [8.1, 2.21, 4.84], [7.77, 7.14, 3.28], [8.02, 2.1, 7.71], [3.63, 0.46, 2.49], [6.46, 6.96, 1.05], [3.6, 0.13, 10.4], [4.04, 6.56, 7.05], [7.75, 2.62, 10.47], [3.74, 8.65, 8.72], [8.55, 4.58, 6.4], [0.95, 4.19, 2.18], [7.49, 9.07, 5.08], [5.57, 2.59, 5.05], [5.33, 7.54, 4.7], [9.35, 8.12, 10.55], [9.61, 0.59, 9.89], [3.79, 3.26, 3.1], [0.72, 4.57, 6.63], [10.32, 8.54, 3.04], [10.33, 6.49, 1.65], [0.79, 0.87, 3.46], [8.99, 10.76, 3.72], [1.98, 5.85, 8.39], [9.33, 2.05, 2.02], [5.68, 9.93, 7.02], [1.03, 0.61, 8.5], [10.28, 1.28, 6.15], [3.34, 3.94, 6.33], [1.15, 8.58, 8.46], [6.17, 4.57, 6.95], [3.59, 9.17, 4.83], [6.9, 7.04, 7.03], [6.12, 4.43, 1.33], [2.22, 3.18, 8.73], [10.1, 5.93, 4.34], [4.59, 2.76, 10.11], [6.34, 2.01, 2.25], [3.11, 4.34, 0.76], [2.74, 8.39, 0.44], [9.1, 4.6, 0.85], [9.45, 7.61, 6.54], [4.55, 6.13, 2.6], [0.89, 7.13, 10.53], [0.51, 9.8, 0.77], [1.47, 1.92, 0.27], [3.79, 0.72, 8.06], [5.72, 2.23, 7.42], [6.19, 0.62, 9.66], [7.96, 6.39, 9.89], [4.81, 8.71, 2.49], [2.99, 6.07, 4.64], [10.32, 3.41, 4.1], [7.83, 9.28, 1.57], [2.26, 9.18, 2.73], [1.01, 7.06, 6.2], [9.64, 9.84, 7.66], [3.31, 1.16, 4.93], [6.86, 8.9, 9.0], [10.4, 2.96, 8.47], [0.52, 4.62, 10.3], [6.2, 4.44, 9.38]], "Ta": [[9.83, 1.3, 8.15], [3.56, 7.63, 3.47], [5.03, 10.05, 8.93], [2.23, 10.65, 4.13], [4.83, 1.85, 3.45], [6.5, 5.86, 2.75], [5.61, 9.46, 5.21], [10.01, 5.77, 6.22], [4.81, 4.65, 10.72], [5.61, 6.15, 6.09], [2.6, 7.33, 9.47], [7.8, 2.99, 1.52], [0.31, 8.75, 6.82], [7.1, 3.02, 6.18], [2.52, 5.52, 6.41], [0.82, 8.09, 1.56], [9.81, 6.05, 10.44], [3.87, 9.75, 1.18], [10.01, 4.82, 2.78], [6.29, 2.41, 9.21], [8.53, 8.99, 3.28], [9.88, 1.6, 4.37], [7.35, 8.18, 10.74], [2.44, 1.45, 9.32]]}}, "density": {"method": "The volume that VASP's r²SCAN+rVV10 gave after the learned potential's quench.", "known_error": "It was 4% from the measured density (root mean square) in 45 oxide glasses and dense films.", "g_per_cm3": 7.51}, "thermal_conductivity": {"method": "Calculated by the harmonic theory of Allen and Feldman, in r²SCAN+rVV10 without spin, by our plane-wave PAW DFT code. That relaxed the cell's atoms again at its volume, to 0.003 eV/Å, and found its force constants by perturbation theory, at 500 eV and Γ. They were interpolated to 4×4×4 wavevectors, with the long-ranged forces of the Born charges. A mode's diffusivity sums its couplings to the others by the heat flux, and we gave that sum's delta function a Gaussian's standard deviation of 1.1 meV, which is four spacings of the lower half of the modes. The modes have Bose–Einstein statistics, and the structure is frozen at every temperature. Anharmonicity, the long free paths of sound waves, any electrons' heat and a film's interfaces are left out.", "known_error": "It usually reads low, and it failed its check on films. For about 55 bulk oxide glasses at room temperature, it gave a median 0.8 of the measured value, and 0.65 to 1.1 for eight in ten. About a quarter of those were measured as diffusivities, which we multiplied by our own heat capacities. For 19 oxide and nitride films the median was 0.8 too, but that range was 0.5 to 1.6, and it predicted the changes between one laboratory's films no better than assuming none. In–Zn and In–Ga–Zn oxides read 0.45 to 0.75, and no oxide of Hf or Zr could be checked. Other temperatures are nearly unchecked, and the cold values can be much lower still, as Si₃N₄'s was at 100 K.", "at_300_k_w_per_m_k": 0.81, "along_x_y_and_z_at_300_k_w_per_m_k": [0.778, 0.835, 0.816], "by_temperature_w_per_m_k": {"100 K": 0.397, "150 K": 0.553, "200 K": 0.666, "250 K": 0.749, "300 K": 0.81, "400 K": 0.888, "500 K": 0.934, "600 K": 0.962}}, "dielectric_response": {"method": "Perturbation theory in r²SCAN+rVV10 by our DFT code, on a shifted 2×2×2 mesh, with the ions' part from the harmonic modes at Γ. One soft mode can dominate that part in a cell.", "known_error": "These weren't themselves checked against measurements. In 356 oxide cells both constants were a median 2% above those of a method in VASP, whose static constant erred by about 25% against measured oxides. That one was 1.6 to 1.8 times too high for five of nine films with much La or Zr, and only 0.4 to 0.6 of the four highest measured constants, those of Nb₂O₅, SrTa₂O₆, LaLuO₃ and a bismuth borate.", "electronic_dielectric_constant": 4.34, "static_dielectric_constant": 21.2, "mean_born_charges_e": {"Al": 3.34, "Mg": 2.38, "O": -2.42, "Ta": 6.08}}, "run_times": ["r²SCAN+rVV10 relaxation, perturbation theory with a field and Allen–Feldman sums in our DFT code (101 atoms): 478 s on 16 vCPUs (AMD EPYC)."]}